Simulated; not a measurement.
{"formula": "Zr2Co5AlB2", "space_group": "P4/mbm", "property": "orbital make-up of the electronic states", "method": {"name": "r²SCAN, with Löwdin's projections of the states", "program": "our DFT code", "known_error": "In our tests on 61 crystals, our DFT code and VASP agreed within 0.05 eV on a centre and 1 point on a share nine times in ten, but another choice of orbitals often changes a share by 10 to 60% of itself, and typically moves a centre by 0.1 eV, or by 0.3 for an early metal's d and 0.7 for a metal's p."}, "notes": ["Our DFT code projects the states on free atoms' orbitals, made orthogonal by Löwdin's method, and our own script averages over energy, so counts and shares are approximate.", "A shell's centre is the mean energy of the middle 80% of its filled states, over all its element's atoms, and its marks are the means around their 10% and 90% points. Its count includes its share of the bonds, so a formally empty shell has one too.", "Energies are from the Fermi level, and states are counted down to −12 eV, or −17 for Zr 4d, Al 3p and B 2p. A shell may have gaps between its marks, so its centre is a mean and needn't be a level. Weight in a distant band can pull a mark far out, and the centre too.", "Densities of states are of both spins, and are converged to about 5%, except beside narrow peaks and in dips. Those at the Fermi level are averaged over about 0.1 eV, so beside a steep edge they take in its tail.", "The rest of the states lies in shells that aren't named, such as most elements' outer s, or in no orbital, as between the atoms. Most metals' empty p shells aren't projected on, so their neighbours' counts and shares take in part of that weight.", "The remaining notes are on the crystal's structure and ground state.", "r²SCAN puts the magnetic metals Cr, Fe and Co too low in energy beside many of their compounds, so one that has been made can seem unstable, most of all where that element is among its competing phases.", "r²SCAN can give a metal moments that are too large, or that the real one lacks, and can choose the wrong order."], "structure": {"cell": {"a": 8.752, "c": 3}, "sites": [["Zr", "4g", 0.1773, 0.6773, 0], ["Co", "2c", 0, 0.5, 0.5], ["Co", "8j", 0.068, 0.2241, 0.5], ["Al", "2a", 0, 0, 0], ["B", "4g", 0.3819, 0.8819, 0]], "relaxed_in": "r²SCAN", "starting_structure": "a calculated one from the Alexandria database"}, "values": {"filled_shells": {"Zr 4d": {"electrons_per_atom": 3.1, "centre_eV": -3.17, "lower_mark_eV": -6.5, "upper_mark_eV": -1.1}, "Co 3d": {"electrons_per_atom": 7.9, "centre_eV": -2.34, "lower_mark_eV": -4.3, "upper_mark_eV": -1.1}, "Al 3p": {"electrons_per_atom": 2.5, "centre_eV": -3.56, "lower_mark_eV": -6.7, "upper_mark_eV": -1.4}, "B 2p": {"electrons_per_atom": 2.7, "centre_eV": -4.36, "lower_mark_eV": -6.6, "upper_mark_eV": -1.8}}, "states_at_the_fermi_level_per_eV_per_atom": 0.33, "mean_states_per_eV_per_atom_in_ranges_from_the_fermi_level": {"−1.5 to 0 eV": 0.78, "−0.3 to 0 eV": 0.31, "0 to 0.3 eV": 0.42, "0 to 1.5 eV": 0.71}, "shares_at_the_fermi_level_percent": {"Co 3d": 53, "Zr 4d": 26, "B 2p": 8, "Al 3p": 3, "the rest": 10}, "states_at_the_fermi_level_per_eV_per_atom_of_its_element": {"Zr 4d": 0.43, "Co 3d": 0.35, "Al 3p": 0.1, "B 2p": 0.12}}, "ground_state": {"method": "r²SCAN", "program": "our DFT code", "energy_above_hull_meV_per_atom": 22, "magnetic_order": "ferromagnetic"}, "notes_on_the_results": {"notes": ["Within 1.5 eV of the Fermi level the density of states, per eV and atom and averaged over about 0.1 eV, is highest (1.94) at the lower end of that range. Within 1.5 eV of the Fermi level it is lowest (0.31) at −0.20 eV."]}, "run_times": {"this_property": ["Our DFT code, r²SCAN single point with density of states, 2 runs (20 atoms, 1,408-point k-mesh for the density of states, spin-polarised): 1.8 min (192 k-points) and 2.7 min (648 k-points) on 16 vCPUs (AMD EPYC)."]}}